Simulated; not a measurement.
{"formula": "HfZrO4", "space_group": "P-1", "property": "surface energy and band edges", "of": {"face": "(0 0 1)", "termination": "O, with O at 0.70 Å and Zr at 0.98 Å beneath it as cut"}, "method": {"name": "r²SCAN on a slab, with HSE06 for the band edges that are marked so", "program": "dft", "known_error": "In our tests on ten faces, ionisation energies were on average 0.4 eV off in HSE06 and 0.8 in r²SCAN, and up to 1.1 and 1.7 too low (MgO), and seven faces' affinities 0.3 and 0.4 eV off on average, and up to 0.9 and 1.2; the surface energy is untested."}, "notes": ["The band edges are the crystal's own, and leave out the face's states in the gap.", "The cut breaks 15.0 Zr–O (2.15 to 2.27 Å) and 7.5 Hf–O (2.25 Å) bonds per nm², for the two new faces together.", "The slab is bare and stoichiometric. A learned potential (PET-OMat) chose its cut and starting positions, from which r²SCAN relaxed it, with its middle held. A reconstruction may have been missed.", "The values leave out spin–orbit coupling.", "The remaining notes are on the crystal's structure and ground state.", "The gap in r²SCAN is typically 20 to 30% too narrow, by our tests."], "values": {"surface_energy_J_per_m2": 1.67, "ionisation_energy_eV": 7.54, "electron_affinity_eV": 3.23, "ionisation_energy_hse06_eV": 8.26, "electron_affinity_hse06_eV": 2.88, "gap_at_face_eV": 4.04, "filled_surface_states_above_valence_top_eV": 0.27, "tensile_surface_stress_averaged_over_directions_N_per_m": 3.2, "outer_atoms_move_out_from_slab_middle_A": {"O": -0.14}}, "structure": {"cell": {"a": 5.134, "b": 5.204, "c": 5.313, "alpha": 89.89, "beta": 80.57, "gamma": 89.85}, "sites": [["Hf", "2i", 0.223, 0.4588, 0.2084], ["Zr", "2i", 0.2246, 0.0427, 0.7095], ["O", "2i", 0.0505, 0.7553, 0.9783], ["O", "2i", 0.052, 0.7404, 0.4781], ["O", "2i", 0.429, 0.1673, 0.3436], ["O", "2i", 0.4319, 0.3343, 0.8448]], "relaxed_in": "r²SCAN", "starting_structure": "an ordered model of a disordered alloy, made by putting other elements into a structure from the Materials Project or the Crystallography Open Database and relaxing it with the learned potential PET-OMat", "slab": {"atoms": 36, "thickness_A": 15.7, "surface_cell": {"a": 5.13, "b": 5.2, "gamma": 89.8}}}, "ground_state": {"method": "r²SCAN", "program": "dft", "energy_above_hull_meV_per_atom": 0, "magnetic_order": "none"}, "run_times": {"this_property": ["The learned potential PET-OMat, first guess at the structure, which DFT may not use (12 atoms): 10 s on 4 vCPUs (AMD EPYC).", "The learned potential PET-OMat, screening and relaxations of candidate slabs, 3 runs (at most 128 atoms): from 41 s (1 face) to 5.8 min (13 faces) on 16 vCPUs, summing to 7.8 min.", "r²SCAN relaxation in a fixed cell, 6 runs (cell with vacuum): from 17 s (48 atoms, 9 k-points, 7 steps) to 49 s (24 atoms, 16 k-points, 6 steps) on 16 vCPUs, summing to 2.8 min.", "r²SCAN single point, 5 runs (cell with vacuum): from 12 s (48 atoms, 9 k-points) to 22 s (72 atoms, 9 k-points) on 16 vCPUs, summing to 82 s.", "r²SCAN single point, 7 runs: from 10 s (12 atoms, 72 k-points) to 34 s (48 atoms, 4 k-points, cell with vacuum) on 4 vCPUs, summing to 2.2 min.", "r²SCAN single point with band energies, 3 runs (cell with vacuum): from 26 s (36 atoms, 16 k-points, bands at 38 k-points) to 65 s (72 atoms, 9 k-points, bands at 20 k-points) on 16 vCPUs, summing to 2.3 min.", "r²SCAN single point with band energies, 2 runs (12 atoms, 48 k-points, bands at 1 k-point): 8 to 9 s each on 4 vCPUs (AMD EPYC).", "HSE06 single point with band energies (12 atoms, 48 k-points, bands at 2 k-points): 14 s on 16 vCPUs (AMD EPYC).", "HSE06 single point, 3 runs (cell with vacuum): from 2.8 min (24 atoms, 9 k-points) to 11 min (48 atoms, 4 k-points) on 16 vCPUs (AMD EPYC), summing to 23 min.", "Together these used 10 vCPU-hours.", "These runs were for 3 cuts of its faces together."]}}